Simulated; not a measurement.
{"formula": "TaS2", "space_group": "P6_3/mmc", "property": "orbital make-up of the electronic states", "method": {"name": "r²SCAN+rVV10, with Löwdin's projections of the states", "program": "our DFT code", "known_error": "In our tests on 61 crystals, our DFT code and VASP agreed within 0.05 eV on a centre and 1 point on a share nine times in ten, but another choice of orbitals often changes a share by 10 to 60% of itself, and typically moves a centre by 0.1 eV, or by 0.3 for an early metal's d and 0.7 for a metal's p."}, "notes": ["Our DFT code projects the states on free atoms' orbitals, made orthogonal by Löwdin's method, and our own script averages over energy, so counts and shares are approximate.", "A shell's centre is the mean energy of the middle 80% of its filled states, over all its element's atoms, and its marks are the means around their 10% and 90% points. Its count includes its share of the bonds, so a formally empty shell has one too.", "Energies are from the Fermi level, and states are counted down to −17 eV. A shell may have gaps between its marks, so its centre is a mean and needn't be a level. Weight in a distant band can pull a mark far out, and the centre too.", "Densities of states are of both spins, and are converged to about 5%, except beside narrow peaks and in dips. Those at the Fermi level are averaged over about 0.1 eV, so beside a steep edge they take in its tail.", "The rest of the states lies in shells that aren't named, such as most elements' outer s, or in no orbital, as between the atoms. Most metals' empty p shells aren't projected on, so their neighbours' counts and shares take in part of that weight.", "These states are calculated without spin–orbit coupling, which would split Ta 5d.", "The remaining notes are on the crystal's structure and ground state.", "The magnetic orders were compared without spin–orbit coupling, which is strong on Ta, and can change which is lowest."], "caution": "The crystal's structure or ground state is in some doubt; see the notes after the results.", "structure": {"cell": {"a": 3.326, "c": 13.351}, "sites": [["Ta", "2c", "1/3", "2/3", 0.25], ["S", "4e", 0, 0, 0.1334]], "relaxed_in": "r²SCAN+rVV10", "starting_structure": "a calculated one from the Materials Project"}, "values": {"filled_shells": {"Ta 5d": {"electrons_per_atom": 3.8, "centre_eV": null, "lower_mark_eV": null, "upper_mark_eV": -0.5}, "S 3p": {"electrons_per_atom": 4.4, "centre_eV": -3.36, "lower_mark_eV": -5.5, "upper_mark_eV": -1.5}}, "states_at_the_fermi_level_per_eV_per_atom": 0.56, "mean_states_per_eV_per_atom_in_ranges_from_the_fermi_level": {"−1.5 to 0 eV": 0.36, "−0.3 to 0 eV": 0.32, "0 to 0.3 eV": 0.56, "0 to 1.5 eV": 0.22}, "shares_at_the_fermi_level_percent": {"Ta 5d": 73, "S 3p": 20, "the rest": 7}, "states_at_the_fermi_level_per_eV_per_atom_of_its_element": {"Ta 5d": 1.22, "S 3p": 0.17}}, "ground_state": {"method": "r²SCAN+rVV10", "program": "our DFT code", "energy_above_hull_meV_per_atom": 26, "magnetic_order": "ferromagnetic", "kind_of_order_is_decided_in_this_method": false}, "notes_on_the_results": {"notes": ["Part of Ta 5d lies far down, among the s bands, which pull its lower mark down to −10.0 eV, and can pull its centre too, which comes out at −3.61 eV, so neither is given as a value.", "Within 1.5 eV of the Fermi level the density of states, per eV and atom and averaged over about 0.1 eV, is highest (0.66) at the lower end of that range. Within 1.5 eV of the Fermi level it is lowest (0.021) at the upper end of that range.", "The remaining notes are on the crystal's structure and ground state.", "The crystal's relaxation moved far from the starting structure.", "The crystal lies 26 meV per atom above another structure of this formula, a measured one (COD 9007815) in space group P6_3/mmc too but with its atoms arranged differently.", "The magnetic order is undecided, since the lowest states are too close to rank with confidence. DFT often gives a metal weak moments that the real one lacks, so this one's may not be real.", "Spin–orbit coupling takes the ground state's largest spin moment from 0.31 to 0.18 μB."]}, "run_times": {"this_property": ["Our DFT code, r²SCAN+rVV10 single point with density of states (6 atoms, 432 k-points, 2,645-point k-mesh for the density of states, spin-polarised): 20 s on 16 vCPUs (AMD EPYC)."]}}